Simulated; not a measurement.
{"formula": "TeO2", "space_group": "Pbca", "property": "large polarons", "method": {"name": "r²SCAN+rVV10, by Fröhlich's model and Feynman's solution of it, from the band masses, the Born charges and the vibrations at Γ, with the response to a field in r²SCAN", "program": "dft", "known_error": "In our tests on six simple semiconductors and halides, the electrons' coupling lay within 20% of the value that follows from measurements in five (listed by Devreese, arXiv:cond-mat/0004497) and was half of it in CuCl (whose measured phonon we took from memory), and holes, edges of d or f bands and compounds of Pb, Bi or Po weren't tested."}, "notes": ["Spin–orbit coupling is left out. Where the edge is made of the p, d or f levels of Te, it can change a mass severalfold, and the other values change with the mass.", "Masses are in electron masses, at the polar phonons' energy from each band edge, and α is the Fröhlich coupling. The model leaves out short-range forces, which can trap a carrier whatever its α.", "The remaining notes are on the crystal's structure and ground state.", "A real form can lie above another if it is made at high pressure or temperature. DFT can also misrank two forms, as r²SCAN puts rutile above anatase, and hcp Co above bcc.", "The gap in r²SCAN+rVV10 is typically 20 to 30% too narrow, by our tests."], "values": {"electron_frohlich_coupling": 1.77, "electron_polaron_binding_meV": 101, "electron_polaron_mass_m_e": 0.72, "hole_frohlich_coupling": 2.39, "hole_polaron_binding_meV": 140, "hole_polaron_mass_m_e": 1.7, "mean_longitudinal_polar_phonon_meV": 57}, "structure": {"cell": {"a": 5.358, "b": 5.611, "c": 12.159}, "sites": [["Te", "8c", 0.0205, 0.123, 0.1177], ["O", "8c", 0.139, 0.1697, 0.9715], ["O", "8c", 0.2137, 0.0808, 0.6666]], "relaxed_in": "r²SCAN+rVV10", "starting_structure": "a measured one from the Crystallography Open Database"}, "ground_state": {"method": "r²SCAN+rVV10", "program": "dft", "energy_above_hull_meV_per_atom": 7, "magnetic_order": "none"}, "notes_on_the_results": {"notes": ["ε∞ is 4.84 and ε₀ is 17.1, and 1/ε∞ − 1/ε₀, as a mean over directions, is 0.145. The longitudinal polar modes that screen most lie between 19 and 95 meV. One mean stands for them only roughly.", "Electrons, at Γ: the conductivity mass is 0.51, and α uses ⟨√m⟩² = 0.55. Summed over the polar modes, α is 1.77, and with a mean phonon of 56 meV the length √(ħ/2mω) is 11.1 Å. The polaron is bound by 101 meV, and its mass is 0.72. By direction and band, the masses run from about 0.30 to 1.0 or more, so one mass stands for them only roughly.", "Holes, at Γ: the conductivity mass is 0.99, and α uses ⟨√m⟩² = 1.1. Summed over the polar modes, α is 2.39, and with a mean phonon of 57 meV the length √(ħ/2mω) is 7.9 Å. The polaron is bound by 140 meV, and its mass is 1.7. With the band's anisotropy, the coupling is taken to add to the polaron's mass as α = 2.63 would in a round band. By direction and band, the masses run from about 0.75 to 2.5 or more, so one mass stands for them only roughly. Another valley, 0.09 eV further from the gap, is left out.", "The remaining notes are on the crystal's structure and ground state.", "The crystal lies 7 meV per atom above another structure of this formula, a measured one (COD 1530871) in space group P4_32_12, whose strongest bonds, judged by their lengths, form a three-dimensional network."]}, "run_times": {"this_property": ["r²SCAN+rVV10 finite-difference Γ-point phonons with their ground state (24 atoms, 48 k-points): 4.8 min on 16 vCPUs (AMD EPYC).", "r²SCAN DFPT permittivity and Born charges with their ground state (24 atoms, 48 k-points, 256-point k-mesh for the field's response in a reduced basis): 2.6 min on 16 vCPUs (AMD EPYC).", "r²SCAN+rVV10 single point with band energies (24 atoms, 24 k-points, bands at 56 k-points): 21 s on 16 vCPUs (Intel Xeon).", "r²SCAN+rVV10 single point with band energies, 3 runs (24 atoms, 24 k-points, bands at 8 k-points): 20 to 26 s each on 4 vCPUs (AMD EPYC), summing to 71 s.", "Together these used 2.2 vCPU-hours."]}}